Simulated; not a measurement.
{"formula": "KCaPuCl6", "space_group": "P-31c", "property": "effective masses", "method": {"name": "r²SCAN+rVV10 without spin–orbit coupling or phonons, as the bare bands' conductivity masses, averaged over each edge's carriers at 300 K", "program": "The DFT code and BoltzTraP2 26.3.1"}, "notes": ["A carrier's mass is the harmonic mean over directions.", "The distance to the next band is the least at one k-point, among the states within 0.1 eV of the edge.", "The masses are averaged over magnetic domains.", "A density-of-states mass is that of one band with both spins which would hold as many carriers.", "The moments are held in their order, which a real crystal may have lost at 300 K. Another order, even of nearly the same energy, can halve or double a heavy mass.", "Values are capped at 50 mₑ. A heavier mass is only rough, and the interpolation's noise can make it far too light.", "In reality an actinide's 5f bands are much changed by spin–orbit coupling and by correlation, which are left out, so the figures for any edge that is made of them are only a rough guide.", "The remaining notes are on the crystal's structure and ground state.", "A partly filled 5f shell has several states in r²SCAN, and a calculation can end in one that is up to 0.1 eV per atom above the lowest, with another gap and another ranking of the magnetic orders.", "r²SCAN puts the filled 5f levels of plutonium too high and the empty ones too low, so the real gap may be much wider than r²SCAN's, as it was by 1.5 to 2 eV in our tests of three dioxides.", "With spin–orbit coupling a gap in r²SCAN+rVV10 is usually too narrow, so it needn't be nearer the real one than the gap without.", "r²SCAN+rVV10 can choose the wrong magnetic order, or give one to a crystal that really has none."], "caution": "Some of these results are doubtful; see the notes after them.", "structure": {"cell": {"a": 7.148, "c": 12.701}, "sites": [["K", "2b", 0, 0, 0], ["Ca", "2c", "1/3", "2/3", 0.25], ["Pu", "2d", "2/3", "1/3", 0.25], ["Cl", "12i", 0, 0.3649, 0.632]], "relaxed_in": "r²SCAN+rVV10", "starting_structure": "a calculated one from the Alexandria database"}, "values": {"electron_mass_mₑ": "over 50", "electron_masses_by_direction_mₑ": {"in the ab plane": "over 50", "along c": "over 50"}, "electron_density_of_states_mass_mₑ": 18, "effective_density_of_conduction_states_at_300_K_per_cm3": 1.9e+21, "conduction_bottom_at": "M", "distance_to_the_next_conduction_band_of_its_spin_eV": 0.0, "distance_to_the_conduction_bottom_of_the_other_spin_eV": 1.65, "hole_mass_mₑ": "over 50", "hole_masses_by_direction_mₑ": {"in the ab plane": "over 50", "along c": "over 50"}, "hole_density_of_states_mass_mₑ": 24, "effective_density_of_valence_states_at_300_K_per_cm3": 3e+21, "valence_top_at": "L", "distance_to_the_next_valence_band_of_its_spin_eV": 0.0, "distance_to_the_valence_top_of_the_other_spin_eV": 2.57}, "ground_state": {"method": "r²SCAN+rVV10", "program": "dft", "energy_above_hull_meV_per_atom": 48, "magnetic_order": "ferromagnetic", "kind_of_order_is_decided_in_this_method": false}, "notes_on_the_results": {"notes": ["Electrons, whose edge lies at M: 110 mₑ in the ab plane and 1900 along c, with a harmonic mean of 150. Their density-of-states mass, that of one band with both spins which would hold as many carriers as all their valleys do, is 18.0 mₑ. At the edge's own wavevector, the next band of its spin lies 0.01 eV higher. Among the states within 0.1 eV of the edge, that vertical distance falls to zero. The other spin's edge lies about 1.65 eV higher.", "The valence band comes within 0.02 eV of its top at M too.", "Holes, whose edge lies at L: 2600 mₑ in the ab plane and 2900 along c, with a harmonic mean of 2700. Their band comes within 0.02 eV of that edge at M, where the gap counts as direct. Their density-of-states mass, that of one band with both spins which would hold as many carriers as all their valleys do, is 24.3 mₑ. Two bands of one spin meet at the edge, to within 5 meV. The other spin's edge lies about 2.57 eV lower.", "HSE06 puts the valence top at Γ, so the holes' masses may differ from these.", "The gap of these bands, 1.12 eV, is well under HSE06's, 3.68, so their edges may be other states than the real ones, or have other shapes.", "The interpolation failed our checks on a uniform k-mesh of 108 points, so these masses are from one of 256, with any finer points near the band edges.", "The remaining notes are on the crystal's structure and ground state.", "The ground state's moments on plutonium are the spins alone, without the orbital moments that spin–orbit coupling brings. The real moments on plutonium, and their order, may be quite different, or they may vanish.", "The magnetic order is undecided, since the lowest states are too close to rank with confidence. The spins lie 7.1 Å or more apart and hardly couple, so they would be paramagnetic at all but the lowest temperatures.", "A distortion to a lower symmetry strains the crystal by up to 0.4% and shifts atoms by up to 0.02 Å, which is averaged out in the structure that is given."], "on_the_method": {"known_error": "We have no test on magnets or on bands as narrow as its electrons' and holes', whose masses depend strongly on the functional, and whose real carriers often hop as small polarons."}}, "run_times": {"this_property": ["r²SCAN+rVV10 single point with band energies, 9 runs (18 atoms, 75 k-points, spin-polarised): from 1.8 min (bands at 40 k-points) to 6.2 min (bands at 320 k-points) on 16 vCPUs (Intel Xeon), summing to 31 min.", "BoltzTraP2, band interpolation and Boltzmann transport, 2 runs (18 atoms, 10 bands): 3 s (34 irreducible k-points) and 3 s (78 irreducible k-points) on 4 vCPUs (Intel Xeon).", "Together these used 8.4 vCPU-hours."]}}